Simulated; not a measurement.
{"formula": "Ta3NbC2As2", "space_group": "P3m1", "property": "plasma frequency and Fermi velocity", "method": {"name": "r²SCAN", "program": "The DFT code and BoltzTraP2 26.3.1", "known_error": "In our tests on 28 metals, its plasma frequencies missed the measured ones by 13% in the median and were mostly too high, most of all in the magnets Fe and FeSn, at 1.7 and 2.6 times the measured."}, "notes": ["BoltzTraP2 interpolated the bands from 216 irreducible k-points. The sums over the Fermi surface are at 300 K, without spin–orbit coupling. The plasma frequency is Drude's, unscreened. All electrons are taken to have one mean free path λ, which isn't calculated. Correlations that make electrons heavier are left out."], "values": {"plasma_frequency_eV": 5.31, "rms_fermi_velocity_1e5_m_per_s": 7.25, "resistivity_times_mean_free_path_1e-16_ohm_m2": 13.0, "lowest_plasma_frequency_eV": 5.11, "highest_plasma_frequency_eV": 5.67, "resistivity_times_mean_free_path_along_best_axis_1e-16_ohm_m2": 11.9, "resistivity_times_mean_free_path_along_worst_axis_1e-16_ohm_m2": 13.6}, "structure": {"cell": {"a": 3.337, "c": 11.816}, "sites": [["Ta", "1a", 0, 0, 0], ["Ta", "1a", 0, 0, 0.3117], ["Ta", "1b", "1/3", "2/3", 0.4996], ["Nb", "1b", "1/3", "2/3", 0.8119], ["C", "1c", "2/3", "1/3", 0.4056], ["C", "1c", "2/3", "1/3", 0.9085], ["As", "1a", 0, 0, 0.6547], ["As", "1b", "1/3", "2/3", 0.1561]], "relaxed_in": "r²SCAN", "starting_structure": "a calculated one from the Open Quantum Materials Database"}, "ground_state": {"method": "r²SCAN", "program": "dft", "energy_above_hull_meV_per_atom": 14, "magnetic_order": "none"}, "notes_on_the_results": {"notes": ["The plasma frequency is 5.11 eV in the ab plane and 5.67 along c, with a root mean square of 5.31. On their own k-mesh, these sums have 0.29 states per eV and atom at the Fermi level.", "The resistivity times λ is 13.6 × 10⁻¹⁶ Ω m² in the ab plane and 11.9 along c, with a harmonic mean of 13.0."]}, "run_times": {"this_property": ["r²SCAN single point with band energies (8 atoms, 576 k-points, bands at 88 k-points): 28 s on 4 vCPUs (AMD EPYC).", "r²SCAN single point with band energies, 2 runs (8 atoms, 576 k-points): 11 s (bands at 216 k-points) and 16 s (bands at 320 k-points) on 16 vCPUs (AMD EPYC).", "BoltzTraP2, band interpolation and Boltzmann transport, 2 runs (8 atoms, 4 bands): 10 s (216 irreducible k-points) and 11 s (88 irreducible k-points) on 4 vCPUs (AMD EPYC).", "Together these used 10 vCPU-minutes."]}}